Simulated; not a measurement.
{"formula": "CsPdAlF6", "space_group": "Pnma", "property": "band gap", "method": {"name": "HSE06, without phonons or spin–orbit coupling", "program": "dft", "known_error": "In our one test on a magnet of a 4d or 5d metal HSE06's gap was about 2 eV wider than the measured one, and in 44 magnetic insulators of 3d metals it missed by 0.7 eV on average."}, "notes": ["Whether the gap is direct is left open, since the calculated cell is nearly 2 copies of a smaller one, whose bands it folds together.", "Excitations within a partly filled d shell can absorb light far below this gap.", "The remaining notes are on the crystal's structure and ground state.", "r²SCAN can choose the wrong magnetic order, or give one to a crystal that really has none."], "values": {"band_gap_eV": 3.82, "gap_type": null, "least_direct_gap_eV": null}, "structure": {"cell": {"a": 7.562, "b": 7.18, "c": 10.208}, "sites": [["Cs", "4c", 0.0009, 0.25, 0.3578], ["Pd", "4c", 0.2491, 0.25, 0.7496], ["Al", "4a", 0, 0, 0], ["F", "4c", 0.0008, 0.25, 0.0222], ["F", "4c", 0.4989, 0.25, 0.8482], ["F", "8d", 0.1676, 0.0172, 0.8754], ["F", "8d", 0.1696, 0.518, 0.1231]], "relaxed_in": "r²SCAN", "starting_structure": "a calculated one from the Materials Project"}, "ground_state": {"method": "r²SCAN", "program": "dft", "energy_above_hull_meV_per_atom": 0, "band_gap_eV": 1.99, "magnetic_order": "antiferromagnetic"}, "notes_on_the_results": {"notes": ["The remaining notes are on the crystal's structure and ground state.", "The crystal's structure is within 0.1 Å of space group Imma."]}, "run_times": {"this_property": ["HSE06 single point with band energies (36 atoms, 18 k-points, bands at 6 k-points, spin-polarised): 60 s on 32 vCPUs (AMD EPYC)."]}}